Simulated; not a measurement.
{"formula": "Ca3BN3", "space_group": "P4/mmm", "property": "point defect", "of": {"defect": "interstitial H"}, "method": {"name": "HSE06 supercell at one k-point, with the atoms held where r²SCAN left them after a search in PBEsol, and corrected for its size", "program": "VASP 6.6.1, with our DFT code for the band gap and the permittivities, and pydefect 0.10.1 for the correction", "known_error": "Hydrogen's levels were 0.09 eV from measured ones on average in eight semiconductors."}, "notes": ["Charges from +1 to −3 were calculated, in a supercell of 56 atoms whose images lie 10.0 Å apart. There, at one mean-value k-point, away from Γ, VASP relaxed 19 defect structures with PBEsol, and then, with r²SCAN, the best at each charge that the defect held. A relaxation stops, often at its first step in the second functional, once it is predicted to gain under 4 meV more in the first or 8 meV in the second, and that gain is counted. One that runs out of steps may have up to 50 meV left. The size correction (after Kumagai and Oba) uses a static permittivity of 14.7 to 16.2 by axis.", "Only its likeliest places were calculated, so a lower one may have been missed. Only the nearest neighbours are listed, so longer bonds may be left out."], "caution": "Some of these results are doubtful; see the notes after them.", "values": {"host_band_gap_eV": 1.33, "stable_charges": null, "transition_levels": [{"charges": "+1/-1", "above_valence_band_eV": null, "below_conduction_band_eV": null}]}, "structure": {"cell": {"a": 3.548, "c": 8.108}, "sites": [["Ca", "1a", 0, 0, 0], ["Ca", "2h", 0.5, 0.5, 0.2771], ["B", "1b", 0, 0, 0.5], ["N", "1c", 0.5, 0.5, 0], ["N", "2g", 0, 0, 0.334]], "relaxed_in": "r²SCAN", "starting_structure": "a measured one from the Crystallography Open Database"}, "ground_state": {"method": "r²SCAN", "program": "our DFT code", "energy_above_hull_meV_per_atom": 0, "magnetic_order": "none"}, "notes_on_the_results": {"notes": ["VASP then ran HSE06 on two of the defect's structures and on the perfect cell, with the atoms held. Those are the states that were stable in r²SCAN or might become so, and the hybrid hasn't tested any other charge. The valence-band top is the perfect cell's highest level, moved by r²SCAN's step from its k-point to the true top, and the gap of 1.3 eV is HSE06's by our DFT code.", "As the Fermi level rises through the gap, the defect's charge seems to go from +1 to −1. (+1/−1) isn't settled: at a charge of 0, not every starting structure settled in the search for a distortion that traps its electron. Whatever that state's energy, the charges +1 and −1 cross 1.27 eV above the valence-band top and 0.06 eV below the conduction-band bottom, so the donor level is at least that deep. The charge of −1 may not be stable at all, since the state at a charge of 0 may lie lower.", "Counting from the valence-band top, the study from r²SCAN's energies, in the same gap, has (+1/−1) unsettled at 1.18 eV.", "At a charge of +1, it has 1 N at 1.04 Å. At a charge of −1, it has 1 B at 1.33 Å and 2 Ca at 2.02 Å.", "Not every starting structure settled in the search for a distortion that traps an electron at a charge of +1, so a lower state at a charge of 0 may have been missed.", "The remaining notes are on the crystal's structure and ground state.", "At its size, the gap in r²SCAN is typically 20 to 40% too narrow, by our tests, and can be under half the real one."]}, "run_times": {"this_property": ["Our DFT code, r²SCAN single point (7 atoms, 100 k-points): 6 s on 4 vCPUs (AMD EPYC).", "Our DFT code, HSE06 single point (7 atoms, 144 k-points): 15 s on 16 vCPUs (AMD EPYC).", "Our DFT code, r²SCAN single point with band energies (7 atoms, 216 k-points, bands at 4 k-points): 6 s on 4 vCPUs (AMD EPYC).", "Our DFT code, r²SCAN DFPT Γ-point phonons, permittivity and Born charges with their ground state (7 atoms, 216 k-points, further k-points of its own for the field's response): 26 s on 16 vCPUs (AMD EPYC).", "pydefect, finite-size charge corrections, 23 runs: 2 to 3 s each on 4 vCPUs (AMD EPYC), summing to 57 s.", "Its runs, timed or not, include those on the perfect crystal, and the semilocal search for the defect's structures."]}}